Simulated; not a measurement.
{"material": "amorphous In₄₆Ga₂₄Zn₂₀Sn₁₀ oxide", "nominal_atomic_percent": {"Ga": 9.8, "In": 18.78, "O": 59.18, "Sn": 4.08, "Zn": 8.16}, "how_its_cells_were_made": "The learned potential PET-MAD-S 1.6 cooled 6 melts of about 98 atoms (starting temperature 3200 to 3700 K) at 72 to 220 K/ps, with its pressure corrected to DFT's, to 45% of their starting temperature, and then to 300 K in a few ps. VASP, in r²SCAN+rVV10 without spin, then relaxed each glass's atoms and volume at 0 K. Springs kept the hot anions from pairing. So fast a quench leaves more disorder than a real glass has, and the composition may really crystallise or unmix.", "cell": "Number 4 of 6. One cell's values scatter about the glass's.", "atoms_in_the_cell": {"Ga": 9, "In": 19, "O": 58, "Sn": 4, "Zn": 8}, "structure": {"method": "A learned potential's quench, last relaxed in r²SCAN+rVV10 by our DFT code.", "cubic_cell_side_angstrom": 10.839, "positions_angstrom": {"Ga": [[8.6, 1.69, 7.61], [5.23, 9.1, 9.88], [7.72, 4.55, 8.96], [5.65, 6.88, 4.25], [4.79, 8.99, 6.37], [4.48, 8.06, 1.86], [2.21, 3.73, 0.93], [0.35, 8.67, 10.61], [6.89, 5.3, 1.87]], "In": [[5.21, 0.73, 8.27], [7.63, 4.21, 5.4], [1.83, 1.92, 3.4], [8.24, 0.13, 10.27], [2.01, 6.02, 3.41], [10.34, 9.71, 7.73], [10.31, 0.25, 2.02], [10.68, 6.56, 8.58], [6.37, 10.5, 1.98], [4.65, 3.9, 3.67], [2.85, 4.03, 8.79], [4.82, 6.12, 10.3], [10.07, 5.52, 1.24], [2.86, 5.99, 6.52], [10.69, 2.43, 9.72], [5.29, 2.84, 0.11], [7.74, 9.88, 5.09], [5.06, 0.91, 4.94], [7.97, 7.66, 10.27]], "O": [[7.22, 0.92, 8.6], [8.51, 4.28, 1.82], [6.73, 5.43, 3.85], [1.54, 10.5, 7.35], [6.18, 7.46, 9.2], [3.93, 9.86, 4.92], [8.66, 8.18, 4.26], [4.0, 5.81, 4.49], [3.92, 1.18, 6.75], [8.22, 6.81, 1.31], [9.36, 10.69, 6.11], [6.78, 4.7, 7.34], [2.96, 8.09, 6.55], [0.89, 8.36, 8.8], [1.15, 5.94, 5.31], [4.77, 2.79, 8.89], [4.34, 10.03, 1.88], [0.28, 2.6, 6.41], [1.75, 10.04, 10.42], [9.39, 5.31, 5.58], [6.79, 9.43, 10.83], [9.4, 9.17, 9.78], [6.49, 4.63, 10.34], [4.44, 9.45, 8.2], [8.44, 10.18, 1.95], [6.77, 0.43, 3.85], [9.61, 1.45, 0.44], [5.76, 3.1, 5.3], [5.76, 3.72, 1.95], [0.73, 8.72, 4.45], [1.66, 0.16, 2.19], [5.36, 6.36, 1.48], [1.19, 5.17, 7.93], [2.79, 7.65, 2.49], [10.54, 1.84, 3.34], [3.85, 1.98, 3.64], [1.62, 0.76, 5.1], [3.34, 4.67, 10.7], [2.29, 4.05, 2.75], [1.75, 2.24, 8.88], [10.77, 6.42, 3.02], [6.82, 1.41, 0.69], [4.16, 5.73, 8.19], [10.05, 7.77, 6.87], [10.71, 9.03, 1.54], [4.02, 8.07, 10.8], [9.89, 0.76, 8.63], [4.6, 0.14, 10.2], [5.85, 7.52, 5.98], [5.81, 8.34, 3.18], [0.12, 6.8, 10.72], [6.14, 10.35, 6.37], [3.04, 3.71, 6.63], [8.96, 3.22, 8.77], [3.22, 2.16, 0.76], [8.75, 6.06, 9.15], [0.48, 3.85, 0.36], [8.4, 2.36, 5.94]], "Sn": [[2.07, 9.66, 5.55], [10.21, 7.09, 4.96], [2.0, 1.75, 6.89], [3.07, 0.16, 0.68]], "Zn": [[2.55, 9.32, 8.69], [0.14, 4.45, 6.3], [5.05, 3.53, 7.05], [8.9, 8.32, 2.34], [5.97, 6.46, 7.55], [1.46, 8.97, 2.62], [8.19, 2.55, 1.35], [10.03, 1.49, 5.17]]}}, "density": {"method": "The volume that VASP's r²SCAN+rVV10 gave after the learned potential's quench.", "known_error": "It was 4% from the measured density (root mean square) in 45 oxide glasses and dense films.", "g_per_cm3": 6.17}, "thermal_conductivity": {"method": "Calculated by the harmonic theory of Allen and Feldman, in r²SCAN+rVV10 without spin, by our plane-wave PAW DFT code. That relaxed the cell's atoms again at its volume, to 0.003 eV/Å, and found its force constants by perturbation theory, at 500 eV and Γ. They were interpolated to 4×4×4 wavevectors, with the long-ranged forces of the Born charges. A mode's diffusivity sums its couplings to the others by the heat flux, and we gave that sum's delta function a Gaussian's standard deviation of 1 meV, which is four spacings of the lower half of the modes. The modes have Bose–Einstein statistics, and the structure is frozen at every temperature. Anharmonicity, the long free paths of sound waves, any electrons' heat and a film's interfaces are left out.", "known_error": "It usually reads low, and it failed its check on films. For about 55 bulk oxide glasses at room temperature, it gave a median 0.8 of the measured value, and 0.65 to 1.1 for eight in ten. About a quarter of those were measured as diffusivities, which we multiplied by our own heat capacities. For 19 oxide and nitride films the median was 0.8 too, but that range was 0.5 to 1.6, and it predicted the changes between one laboratory's films no better than assuming none. In–Zn and In–Ga–Zn oxides read 0.45 to 0.75, and no oxide of Hf or Zr could be checked. Other temperatures are nearly unchecked, and the cold values can be much lower still, as Si₃N₄'s was at 100 K.", "at_300_k_w_per_m_k": 0.748, "along_x_y_and_z_at_300_k_w_per_m_k": [0.756, 0.765, 0.725], "by_temperature_w_per_m_k": {"100 K": 0.436, "150 K": 0.562, "200 K": 0.648, "250 K": 0.707, "300 K": 0.748, "400 K": 0.798, "500 K": 0.826, "600 K": 0.842}}, "dielectric_response": {"method": "Perturbation theory in r²SCAN+rVV10 by our DFT code, on a shifted 2×2×2 mesh, with the ions' part from the harmonic modes at Γ. One soft mode can dominate that part in a cell.", "known_error": "These weren't themselves checked against measurements. In 356 oxide cells both constants were a median 2% above those of a method in VASP, whose static constant erred by about 25% against measured oxides. That one was 1.6 to 1.8 times too high for five of nine films with much La or Zr, and only 0.4 to 0.6 of the four highest measured constants, those of Nb₂O₅, SrTa₂O₆, LaLuO₃ and a bismuth borate.", "electronic_dielectric_constant": 4.17, "static_dielectric_constant": 15.1, "mean_born_charges_e": {"Ga": 2.94, "In": 3.23, "O": -2.07, "Sn": 3.94, "Zn": 2.1}}, "notes_on_the_results": {"remarks": ["2 of the 6 melts showed Bragg peaks at first, and ended amorphous only when cooled again, faster."]}, "run_times": ["r²SCAN+rVV10 relaxation, perturbation theory with a field and Allen–Feldman sums in our DFT code (98 atoms): 805 s on 16 vCPUs (AMD EPYC)."]}